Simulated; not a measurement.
{"formula": "BaS", "space_group": "Fm-3m", "property": "point defect", "of": {"defect": "S vacancy"}, "method": {"name": "HSE06 supercell at one k-point, with the atoms held where r²SCAN+rVV10 left them after a search in PBEsol, and corrected for its size", "program": "VASP 6.6.1, with our DFT code for the band gap and the permittivities, and pydefect 0.10.1 for the correction", "known_error": "Seven anion vacancies' levels were 0.5 eV from measured ones on average."}, "notes": ["Charges from +2 to 0 were calculated, in a supercell of 54 atoms whose images lie 13.6 Å apart. There, at one mean-value k-point, away from Γ, VASP relaxed five defect structures with PBEsol, and then, with r²SCAN+rVV10, the best at each charge that the defect held. A relaxation stops, often at its first step in the second functional, once it is predicted to gain under 4 meV more in the first or 8 meV in the second, and that gain is counted. One that runs out of steps may have up to 50 meV left. The size correction (after Kumagai and Oba) uses a static permittivity of 12.7.", "The remaining notes are on the crystal's structure and ground state.", "The gap in r²SCAN+rVV10 is typically 20 to 30% too narrow, by our tests."], "caution": "Some of these results are doubtful; see the notes after them.", "structure": {"cell": {"a": 6.392}, "sites": [["Ba", "4a", 0, 0, 0], ["S", "4b", 0.5, 0.5, 0.5]], "relaxed_in": "r²SCAN+rVV10", "starting_structure": "a measured one from the Crystallography Open Database"}, "values": {"host_band_gap_eV": 3.12, "stable_charges": [2, 1, 0], "further_charges_may_be_stable": true, "transition_levels": [{"charges": "+2/+1", "above_valence_band_eV": 1.88, "below_conduction_band_eV": 1.24}, {"charges": "+1/0", "above_valence_band_eV": 3.04, "below_conduction_band_eV": 0.08}]}, "ground_state": {"method": "r²SCAN+rVV10", "program": "our DFT code", "energy_above_hull_meV_per_atom": 0, "magnetic_order": "none"}, "notes_on_the_results": {"notes": ["VASP then ran HSE06 on three of the defect's structures and on the perfect cell, with the atoms held. Those are the states that were stable in r²SCAN or might become so, and the hybrid hasn't tested any other charge. The valence-band top is the perfect cell's highest level, moved by r²SCAN's step from its k-point to the true top, and the gap of 3.1 eV is HSE06's by our DFT code.", "As the Fermi level rises through the gap, the defect's charge goes from +2 to +1, then 0. (+2/+1) lies 1.88 eV above the valence-band top and 1.24 eV below the conduction-band bottom. (+1/0) lies 3.04 eV above the valence-band top and 0.08 eV below the conduction-band bottom. No negative state was found to be stable in the gap.", "Counting from the valence-band top, the study from r²SCAN+rVV10's energies, in the same gap, has (+2/+1) at 1.73 eV; (+1/0) at 3.09 eV.", "At a charge of +2, its 6 nearest Ba (at first 3.20 Å away) move about 0.2 Å outwards. At a charge of +1, with one unpaired electron and 80% of the atoms' spin on six Ba, its 6 nearest Ba (at first 3.20 Å away) move about 0.05 Å outwards. At a charge of 0, its 6 nearest Ba (at first 3.20 Å away) move by under 0.05 Å on average.", "No run was made at a negative charge, since the search stops where PBEsol shows no level of the defect's own for more electrons, so such a state isn't ruled out.", "HSE06 often makes so wide a gap too narrow, by a few tenths of an eV or, in the widest, by over 2 eV, so levels may lie further from one edge or both than is given, and one just inside the true gap may be missed."]}, "run_times": {"this_property": ["Our DFT code, r²SCAN single point, 2 runs (2 atoms): 4 s (5×5×5 k-mesh) and 4 s (8×8×8 k-mesh) on 4 vCPUs (AMD EPYC).", "Our DFT code, r²SCAN single point with band energies, 3 runs (2 atoms, 5×5×5 k-mesh): from 3 s (bands at 6 k-points) to 5 s (bands at 47 k-points) on 4 vCPUs (AMD EPYC), summing to 12 s.", "Our DFT code, HSE06 single point with band energies (2 atoms, 5×5×5 k-mesh, bands at 2 k-points): 10 s on 16 vCPUs (Intel Xeon).", "Our DFT code, r²SCAN single point with band energies (2 atoms, 7×7×7 k-mesh, bands at 4 k-points): 4 s on 4 vCPUs (Intel Xeon).", "Our DFT code, r²SCAN DFPT Γ-point phonons, permittivity and Born charges with their ground state (2 atoms, 6×6×6 k-mesh, further k-points of its own for the field's response): 11 s on 4 vCPUs (Intel Xeon).", "pydefect, finite-size charge corrections, 7 runs: 1 to 3 s each on 4 vCPUs, summing to 15 s.", "Its runs, timed or not, include those on the perfect crystal, and the semilocal search for the defect's structures."]}}